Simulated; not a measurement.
{"formula": "Ti3GaAl2", "space_group": "Cmmm", "property": "plasma frequency and Fermi velocity", "method": {"name": "r²SCAN", "program": "The DFT code and BoltzTraP2 26.3.1", "known_error": "In our tests on 28 metals, its plasma frequencies missed the measured ones by 13% in the median and were mostly too high, most of all in the magnets Fe and FeSn, at 1.7 and 2.6 times the measured."}, "notes": ["BoltzTraP2 interpolated the bands from 484 irreducible k-points. The sums over the Fermi surface are at 300 K, without spin–orbit coupling. The plasma frequency is Drude's, unscreened. All electrons are taken to have one mean free path λ, which isn't calculated. Correlations that make electrons heavier are left out."], "values": {"plasma_frequency_eV": 4.62, "rms_fermi_velocity_1e5_m_per_s": 4.26, "resistivity_times_mean_free_path_1e-16_ohm_m2": 10.2, "lowest_plasma_frequency_eV": 4.0, "highest_plasma_frequency_eV": 4.93, "resistivity_times_mean_free_path_along_best_axis_1e-16_ohm_m2": 9.04, "resistivity_times_mean_free_path_along_worst_axis_1e-16_ohm_m2": 13.3}, "structure": {"cell": {"a": 3.965, "b": 11.904, "c": 8.056}, "sites": [["Ti", "4k", 0, 0, 0.248], ["Ti", "8n", 0, 0.3329, 0.2462], ["Ga", "4i", 0, 0.164, 0], ["Al", "2b", 0.5, 0, 0], ["Al", "2c", 0.5, 0, 0.5], ["Al", "4j", 0, 0.167, 0.5]], "relaxed_in": "r²SCAN", "starting_structure": "a calculated one from the Alexandria database"}, "ground_state": {"method": "r²SCAN", "program": "dft", "energy_above_hull_meV_per_atom": 9, "magnetic_order": "none"}, "notes_on_the_results": {"notes": ["The plasma frequency is 4.93 eV along a, 4.88 along b and 4.00 along c, with a root mean square of 4.62. On their own k-mesh, these sums have 0.72 states per eV and atom at the Fermi level.", "The resistivity times λ is 9.04 × 10⁻¹⁶ Ω m² along a, 9.28 along b and 13.3 along c, with a harmonic mean of 10.2."]}, "run_times": {"this_property": ["r²SCAN single point with band energies, 5 runs (12 atoms, 240 k-points): from 8 s (bands at 81 k-points) to 18 s (bands at 484 k-points) on 16 vCPUs (AMD EPYC), summing to 67 s.", "BoltzTraP2, band interpolation and Boltzmann transport, 3 runs (12 atoms): from 5 s (9 bands, 81 irreducible k-points) to 6 s (10 bands, 484 irreducible k-points) on 4 vCPUs (Intel Xeon), summing to 17 s.", "Together these used 19 vCPU-minutes."]}}